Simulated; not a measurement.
{"formula": "SrPdZn2Al", "space_group": "Imm2", "property": "orbital make-up of the electronic states", "method": {"name": "r²SCAN, with Löwdin's projections of the states", "program": "our DFT code", "known_error": "In our tests on 61 crystals, our DFT code and VASP agreed within 0.05 eV on a centre and 1 point on a share nine times in ten, but another choice of orbitals often changes a share by 10 to 60% of itself, and typically moves a centre by 0.1 eV, or by 0.3 for an early metal's d and 0.7 for a metal's p."}, "notes": ["Our DFT code projects the states on free atoms' orbitals, made orthogonal by Löwdin's method, and our own script averages over energy, so counts and shares are approximate.", "A shell's centre is the mean energy of the middle 80% of its filled states, over all its element's atoms, and its marks are the means around their 10% and 90% points. Its count includes its share of the bonds, so a formally empty shell has one too.", "In our tests against measurement (in arXiv:1505.05245 and arXiv:2007.11150), r²SCAN put the d states of Zn and Cd 1.6 to 3.2 eV too high.", "Energies are from the Fermi level, and states are counted down to −12 eV, or −17 for Zn 3d and Al 3p. A shell may have gaps between its marks, so its centre is a mean and needn't be a level. Weight in a distant band can pull a mark far out, and the centre too.", "Densities of states are of both spins, and are converged to about 5%, except beside narrow peaks and in dips. Those at the Fermi level are averaged over about 0.1 eV, so beside a steep edge they take in its tail.", "The rest of the states lies in shells that aren't named, such as most elements' outer s, or in no orbital, as between the atoms. Most metals' empty p shells aren't projected on, so their neighbours' counts and shares take in part of that weight.", "The empty d shell of Sr is projected on for the shares, and not for the counts.", "The d shell of Sr is wide enough to take in part of the neighbours' states, so its weight at the Fermi level can be too high."], "structure": {"cell": {"a": 4.217, "b": 4.367, "c": 10.964}, "sites": [["Sr", "2a", 0, 0, 0], ["Pd", "2a", 0, 0, 0.3769], ["Zn", "2a", 0, 0, 0.6148], ["Zn", "2b", 0, 0.5, 0.2508], ["Al", "2b", 0, 0.5, 0.753]], "relaxed_in": "r²SCAN", "starting_structure": "a calculated one from the Alexandria database"}, "values": {"filled_shells": {"Pd 4d": {"electrons_per_atom": 9.5, "centre_eV": -3.35, "lower_mark_eV": -4.4, "upper_mark_eV": -2.2}, "Zn 3d": {"electrons_per_atom": 10.0, "centre_eV": -7.43, "lower_mark_eV": -7.8, "upper_mark_eV": -7.1}, "Al 3p": {"electrons_per_atom": 2.9, "centre_eV": -2.61, "lower_mark_eV": -6.3, "upper_mark_eV": -0.4}}, "states_at_the_fermi_level_per_eV_per_atom": 0.49, "mean_states_per_eV_per_atom_in_ranges_from_the_fermi_level": {"−1.5 to 0 eV": 0.42, "−0.3 to 0 eV": 0.42, "0 to 0.3 eV": 0.53, "0 to 1.5 eV": 0.43}, "shares_at_the_fermi_level_percent": {"Sr 4d": 29, "Al 3p": 28, "Pd 4d": 7, "Zn 3d": 1, "the rest": 35}, "states_at_the_fermi_level_per_eV_per_atom_of_its_element": {"Sr 4d": 0.7, "Pd 4d": 0.18, "Zn 3d": 0.01, "Al 3p": 0.69}}, "ground_state": {"method": "r²SCAN", "program": "our DFT code", "energy_above_hull_meV_per_atom": 61, "magnetic_order": "none"}, "notes_on_the_results": {"notes": ["Within 1.5 eV of the Fermi level the density of states, per eV and atom and averaged over about 0.1 eV, is highest (0.54) at +0.15 eV. Within 1.5 eV of the Fermi level it is lowest (0.34) at the upper end of that range."]}, "run_times": {"this_property": ["Our DFT code, r²SCAN single point with density of states, 2 runs (5 atoms, 9×9×9 k-mesh, 17×17×17 k-mesh for the density of states): 29 to 32 s each on 16 vCPUs (AMD EPYC).", "Of these, the runs added for the analysis of the shells (methods run: r²SCAN) used 8.5 vCPU-minutes.", "Of these, the runs added for the analysis of the Fermi level (methods run: r²SCAN) used 7.7 vCPU-minutes.", "A calculation may also rest on runs that weren't added for it."]}}